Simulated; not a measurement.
{"formula": "Ba2RuF8", "space_group": "C2/m", "property": "magnetic ground state among collinear orders", "method": {"name": "r²SCAN", "program": "dft", "known_error": "On insulators without a U in our tests, it told rightly whether a magnet has a net moment or is an antiferromagnet in 124 of 135, missed measured ordered moments by 0.4 μB on average, and gave an order to 9 of 22 that really have none. Its competing phases and elements may have used one too. Put on one zero, their energies agreed within 0.13 meV per atom in nine of ten, but about one magnetic run in fifty ended in another state."}, "notes": ["The moments are spins alone, and a site's is that within a sphere whose radius is about 0.4 of its atom's shortest bond. That holds only a third to three quarters of a 4d or 5d ion's spin.", "A label such as F1 counts that element's sites, in the structure's order."], "caution": "Some of these results are doubtful; see the notes after them.", "structure": {"cell": {"a": 10.683, "b": 7.989, "c": 4.94, "beta": 110.08}, "sites": [["Ba", "4i", 0.3356, 0, 0.6385], ["Ru", "2a", 0, 0, 0], ["F", "4i", 0.1071, 0, 0.7702], ["F", "4i", 0.4097, 0, 0.1922], ["F", "8j", 0.1191, 0.1691, 0.2455]], "relaxed_in": "r²SCAN", "starting_structure": "a calculated one from the Alexandria database"}, "values": {"magnetic_order": "antiferromagnetic", "kind_of_order_is_decided_in_this_method": false, "net_moment_μB_per_formula_unit": 0.0, "site_moments_μB": {"Ru": [1.14, -1.14], "F1": [0.13, -0.13]}, "list_of_orders": [{"order": "the ground state's order (spins opposed in all of the Ru–Ru pairs at 4.94 Å and all at 6.67 Å)", "energy_meV_per_magnetic_atom": -0.6}, {"order": "spins opposed in all of the Ru–Ru pairs at 4.94 Å and half at 6.67 Å", "energy_meV_per_magnetic_atom": -0.6}, {"order": "spins opposed in all of the Ru–Ru pairs at 4.94 Å and none at 6.67 Å", "energy_meV_per_magnetic_atom": -0.6}, {"order": "spins opposed in none of the Ru–Ru pairs at 4.94 Å and all at 6.67 Å", "energy_meV_per_magnetic_atom": -0.2}, {"order": "parallel spins", "energy_meV_per_magnetic_atom": 0}]}, "ground_state": {"method": "r²SCAN", "program": "dft", "energy_above_hull_meV_per_atom": 36}, "notes_on_the_results": {"notes": ["By their coarse meshes of k-points, the list's energies can be several meV off.", "The lowest orders that were compared lie within 1 meV per magnetic atom of each other, so in this method the crystal would order only below about 10 K, if at all, unless other pairs of spins couple more strongly.", "In a separate calculation of its elastic constants at 0 K, a strain lowered the structure's energy, so it came out mechanically unstable. These values are for it undistorted.", "The magnetic order is undecided, since the lowest states are too close to rank with confidence. One of them has a net moment of 2.0 μB per formula unit, and the values are for another. Spins are opposed in all of the Ru–Ru pairs at 4.94 Å and in all at 6.67 Å.", "This is the lowest state found from seven collinear starts. The list's distances and energies, per Ru, are from rougher runs with fewer k-points, on the structure relaxed from parallel spins. With the full k-points, and relaxed only where that promised a gain, this state lies 0.6 meV per Ru below parallel spins. Relaxing this order promised next to no gain, so its structure is the one to which the parallel start relaxed. The gap depends on the order: in r²SCAN and on the same k-points, another state, with a net moment of 2.0 μB per formula unit, has a gap that is 0.07 eV narrower. The list leaves out further states, from −0.1 up.", "Without a U, the gap in r²SCAN of a compound with moments on an open d shell can be several times too narrow.", "The ground state leaves out spin–orbit coupling, which is strong on Ru, and can change or remove the moments, and with them the order and any gap."]}}